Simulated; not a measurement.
{"formula": "BaSnF4", "space_group": "P4/nmm", "property": "Mössbauer parameters", "of": {"nucleus": "119Sn"}, "method": {"name": "r²SCAN+rVV10", "program": "dft", "known_error": "In our tests its isomer shifts missed 27 measured ones by 0.12 mm/s on average, and its splittings were typically a quarter off, and too large for tin(II)."}, "notes": ["The parameters are for atoms at rest. The splitting has the sign of eQVzz, for the excited nucleus's tabulated quadrupole moment Q of −132 mb (Stone, IAEA, INDC(NDS)-0833, 2021).", "The isomer shift is against CaSnO₃ or SnO₂, from the density at the nucleus by a straight line that is fitted to measured shifts. How well it ranks similar crystals hasn't been tested.", "Spin–orbit coupling is left out, which can move the gradients at and beside Sn. In our tests it moved some heavy elements' by next to nothing, and Bi's in Bi₂Se₃ by over half.", "The remaining notes are on the crystal's structure and ground state.", "The gap of a halide in r²SCAN+rVV10 is typically 25 to 35% too narrow, by our tests."], "structure": {"origin_choice": 2, "cell": {"a": 4.307, "c": 10.823}, "sites": [["Ba", "2c", 0.25, 0.25, 0.1367], ["Sn", "2c", 0.25, 0.25, 0.6199], ["F", "2a", 0.75, 0.25, 0], ["F", "2c", 0.25, 0.25, 0.8116], ["F", "4f", 0.75, 0.25, 0.3186]], "relaxed_in": "r²SCAN+rVV10", "starting_structure": "a calculated one from the Materials Project"}, "values": {"sites": {"Sn": {"isomer_shift_mm_per_s": 3.23, "quadrupole_splitting_mm_per_s": 2.15, "Vzz_1e21_V_per_m2": -26.0, "asymmetry": 0, "Vzz_axis": "along c (towards a neighbouring F)"}}}, "ground_state": {"method": "r²SCAN+rVV10", "program": "dft", "energy_above_hull_meV_per_atom": 0, "magnetic_order": "none"}, "notes_on_the_results": {"notes": ["By Löwdin's projections, Sn's valence shell holds 1.66 s and 1.25 p electrons, of which the p orbital along the axis of Vzz holds 0.58 electrons, and the two across it 0.33 each on average. These counts move charge from anions to cations, so they compare only between sites with like neighbours, and to about 0.03 electron. They can explain a change of tens of percent in a gradient, but no smaller one. In a few test crystals an s electron was worth about +3.6 mm/s of shift, and a p electron −0.4."]}, "run_times": {"this_property": ["r²SCAN+rVV10 single point with electric field gradients (12 atoms, 196 k-points): 9 s on 4 vCPUs (AMD EPYC).", "r²SCAN+rVV10 single point (12 atoms, 196 k-points): 15 s on 4 vCPUs (Intel Xeon).", "Together these used 96 vCPU-seconds."]}}